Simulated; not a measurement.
{"formula": "NaOsO4", "space_group": "I4_1/a", "property": "Bader charges", "method": {"name": "r²SCAN, with Bader's analysis of the density", "program": "our DFT code", "known_error": "In our tests on over 100 crystals, our DFT code's and VASP's mean charges of an element differed by 0.01 e in the median, and by about 0.3 e at most, in perchlorates, where our DFT code's match a calculation with all the electrons."}, "notes": ["A Bader charge is not an oxidation state: in a salt it's usually smaller, and in an alloy it also counts how the atoms share the space.", "Our own script averages the atoms' charges, and gives any maximum of the density on a bond between two like atoms of a non-metal or metalloid to those atoms.", "The values leave out spin–orbit coupling.", "The remaining notes are on the crystal's structure and ground state.", "r²SCAN can choose the wrong magnetic order, or give one to a crystal that really has none."], "caution": "The crystal's structure or ground state is in some doubt; see the notes after the results.", "structure": {"origin_choice": 2, "cell": {"a": 5.262, "c": 11.786}, "sites": [["Na", "4a", 0, 0.25, 0.125], ["Os", "4b", 0, 0.25, 0.625], ["O", "16f", 0.1545, 0.01, 0.7001]], "relaxed_in": "r²SCAN", "starting_structure": "a calculated one, made by putting other elements into a structure from the Materials Project or the Crystallography Open Database and relaxing it with the learned potential PET-OMat"}, "values": {"mean_charges_e": {"Na": 0.91, "Os": 2.63, "O": -0.89}, "mean_basin_volumes_Å3": {"Na": 8.5, "Os": 11.6, "O": 15.4}}, "ground_state": {"method": "r²SCAN", "program": "our DFT code", "energy_above_hull_meV_per_atom": 0, "magnetic_order": "antiferromagnetic"}, "notes_on_the_results": {"notes": ["The remaining notes are on the crystal's structure and ground state.", "In r²SCAN, a gap as narrow as this crystal's is often half the real one, or less."]}, "run_times": {"this_property": ["Our DFT code, r²SCAN single point with Bader charges (12 atoms, 245 k-points, spin-polarised): 85 s on 4 vCPUs (Intel Xeon)."]}}